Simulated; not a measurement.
{"material": "amorphous Ga₀.₇Zr₀.₃O₁.₆₅ on Ge", "family": "amorphous insulators on silicon, germanium and other cubic channels", "design": {"channel": "Ge", "host": "Ga", "guest": "Zr", "share": 0.3, "nitrogen": 0}, "what": "one cell of amorphous Ga₀.₇Zr₀.₃O₁.₆₅", "formula": "Ga30Zr13O71", "method": "Quenched from the melt with the learned potential PET-MAD, which also gave the vibrations, and relaxed with its cell in r²SCAN (our DFT code). The gap with vibrations is from one snapshot, so its difference from the gap at rest is noisy. A gap is at Γ. It passes over one filled level for every 20 anions, and up to as many empty ones that are spread over fewer than ten atoms. The optical permittivity is from r²SCAN in VASP.", "check_against_measurements": {"summary": "This method failed its check, against internal photoemission from one group on 12 channels and photoemission from seven groups on silicon. Between channels, a change in the insulator's conduction edge over the channel's valence edge was 0.68 eV off (root mean square), where 0.5 was allowed and predicting no change gives 0.70. A change of insulator was 0.69 eV off for electrons, against 0.64, and 0.87 for holes, against 0.92. Without silica, both were about twice as far off as predicting no change. Against internal photoemission, the conduction edges of insulators other than silica lay 0.5 eV too low on silicon, on average, and 0.5 eV too high on germanium. Barriers for holes were 0.7 eV too high on average, and Al₂O₃'s and HfO₂'s on silicon 0.9 to 2.3 eV too high. Nine of the alloy channels weren't compared, SiGe among them. The channel's gap, which the barrier for electrons subtracts, is unchecked, as are the density, the permittivity and the bonds.", "properties": {}}, "caveats": ["By our own rule, a cell is partly crystallised if its cations' strongest Bragg peak is over half a perfect crystal's. Glassy ones have 0.15 to 0.4 of it, and some lie between.", "The hybrid's gaps of these glasses can miss those of real films by about 2 eV either way. Silica's is 9.9 eV against a measured 8.9 (Afanas'ev and Stesmans, 2000)."], "quench_ps": 13.8, "partly_crystallised": false, "density_g_cm3": 4.81, "optical_permittivity_zz": 3.569, "gap_ev": {"r2scan": 3.469, "hse06": 4.586, "dielectric_dependent_pbe0": 5.627, "dielectric_dependent_pbe0_with_vibrations": 5.392}, "cations": {"Ga": {"anions_around": 4.333, "median_bond_angstrom": 1.873}, "Zr": {"anions_around": 6.231, "median_bond_angstrom": 2.151}}, "largest_force_left_ev_angstrom": 0.044, "structure_from_learned_potential": {"lattice_angstrom": [[11.535, 0.0, 0.0], [0.0, 11.535, 0.0], [0.0, 0.0, 11.535]], "sites_fractional": [["O", 0.1097, 0.756, 0.1591], ["O", 0.5827, 0.9765, 0.0288], ["O", 0.9907, 0.7474, 0.4855], ["O", 0.6392, 0.3789, 0.628], ["Ga", 0.2887, 0.3117, 0.7046], ["Ga", 0.1485, 0.5257, 0.5757], ["Ga", 0.6101, 0.0991, 0.121], ["Ga", 0.312, 0.6495, 0.4463], ["O", 0.6947, 0.8386, 0.7257], ["O", 0.9024, 0.711, 0.268], ["O", 0.377, 0.3541, 0.3989], ["Ga", 0.6863, 0.2143, 0.8792], ["O", 0.2861, 0.0851, 0.4515], ["O", 0.2465, 0.8892, 0.8545], ["O", 0.1108, 0.3135, 0.3985], ["Zr", 0.3028, 0.419, 0.0068], ["Ga", 0.0047, 0.6167, 0.8049], ["O", 0.7964, 0.6526, 0.06], ["O", 0.2251, 0.6735, 0.5906], ["Ga", 0.2504, 0.7752, 0.7263], ["O", 0.9644, 0.158, 0.3432], ["Ga", 0.5172, 0.8307, 0.6992], ["O", 0.1762, 0.0028, 0.2046], ["Ga", 0.7293, 0.6786, 0.7188], ["O", 0.9808, 0.4627, 0.8397], ["O", 0.203, 0.531, 0.4251], ["Ga", 0.6869, 0.6006, 0.1598], ["O", 0.7894, 0.4933, 0.2341], ["O", 0.4035, 0.7284, 0.7557], ["O", 0.2361, 0.2123, 0.2386], ["O", 0.1312, 0.7099, 0.815], ["O", 0.0004, 0.6366, 0.9926], ["O", 0.9116, 0.3938, 0.0354], ["Ga", 0.002, 0.3522, 0.7268], ["O", 0.084, 0.1142, 0.5531], ["O", 0.2517, 0.7806, 0.3822], ["O", 0.1315, 0.3477, 0.017], ["O", 0.2803, 0.1483, 0.7154], ["O", 0.9672, 0.1372, 0.0907], ["Ga", 0.1756, 0.4249, 0.3027], ["Zr", 0.9211, 0.7784, 0.1002], ["Ga", 0.8803, 0.0875, 0.2289], ["O", 0.6691, 0.2256, 0.0409], ["Zr", 0.1836, 0.7414, 0.9962], ["O", 0.4118, 0.3979, 0.6547], ["O", 0.9948, 0.9716, 0.7441], ["O", 0.925, 0.2882, 0.599], ["O", 0.7453, 0.0736, 0.8557], ["Ga", 0.136, 0.8169, 0.5015], ["O", 0.4959, 0.955, 0.7898], ["Zr", 0.6256, 0.6817, 0.4321], ["Ga", 0.9094, 0.8558, 0.3817], ["Zr", 0.5545, 0.4075, 0.7785], ["O", 0.9426, 0.494, 0.4291], ["O", 0.6432, 0.503, 0.4313], ["O", 0.5813, 0.3579, 0.2425], ["O", 0.7285, 0.3752, 0.8559], ["Ga", 0.9294, 0.5561, 0.2819], ["Ga", 0.5913, 0.3585, 0.0842], ["O", 0.9095, 0.9279, 0.2286], ["Zr", 0.4991, 0.4158, 0.4967], ["Ga", 0.0588, 0.4909, 0.0501], ["O", 0.7967, 0.3001, 0.4144], ["Ga", 0.9118, 0.6151, 0.5291], ["O", 0.7208, 0.1036, 0.2426], ["O", 0.2143, 0.8955, 0.619], ["O", 0.8213, 0.8762, 0.9995], ["Zr", 0.9353, 0.0902, 0.6372], ["O", 0.1556, 0.3896, 0.6625], ["O", 0.291, 0.4316, 0.1918], ["O", 0.14, 0.0998, 0.9344], ["Ga", 0.2879, 0.1497, 0.8838], ["Ga", 0.7181, 0.2605, 0.5546], ["O", 0.2108, 0.567, 0.0049], ["O", 0.5396, 0.2496, 0.8298], ["Ga", 0.2303, 0.0562, 0.5939], ["O", 0.3726, 0.0723, 0.9852], ["O", 0.9759, 0.2255, 0.8203], ["O", 0.5852, 0.2558, 0.4533], ["O", 0.4372, 0.3208, 0.0686], ["Ga", 0.9988, 0.259, 0.9774], ["Ga", 0.9562, 0.3093, 0.4365], ["Zr", 0.8154, 0.5053, 0.9438], ["Ga", 0.4933, 0.6487, 0.874], ["Ga", 0.0923, 0.0362, 0.0772], ["Ga", 0.5986, 0.1302, 0.3555], ["O", 0.7538, 0.118, 0.6126], ["O", 0.6463, 0.4982, 0.0372], ["O", 0.7624, 0.6441, 0.5684], ["Zr", 0.7068, 0.9372, 0.5455], ["Ga", 0.7067, 0.3981, 0.3298], ["O", 0.7489, 0.8192, 0.4185], ["O", 0.2959, 0.3082, 0.8647], ["Ga", 0.099, 0.96, 0.8546], ["O", 0.0097, 0.5667, 0.6441], ["O", 0.0572, 0.4941, 0.2124], ["O", 0.594, 0.0135, 0.454], ["O", 0.4961, 0.1309, 0.2314], ["O", 0.3403, 0.7871, 0.038], ["Ga", 0.1637, 0.8558, 0.2666], ["Zr", 0.6948, 0.9169, 0.9009], ["O", 0.5601, 0.804, 0.5509], ["O", 0.5628, 0.7776, 0.9301], ["O", 0.4554, 0.5984, 0.47], ["Zr", 0.1468, 0.1237, 0.358], ["O", 0.0576, 0.8929, 0.9984], ["O", 0.8458, 0.6439, 0.8177], ["Zr", 0.4236, 0.9146, 0.9485], ["Zr", 0.3894, 0.281, 0.2422], ["O", 0.4328, 0.5051, 0.9], ["O", 0.6043, 0.6792, 0.2631], ["O", 0.0802, 0.9239, 0.39], ["O", 0.8811, 0.9658, 0.5168], ["O", 0.61, 0.5895, 0.7741]]}, "structure_after_r2scan": {"lattice_angstrom": [[11.591, -0.171, 0.098], [-0.171, 11.281, -0.215], [0.098, -0.215, 11.66]], "sites_fractional": [["O", 0.1368, 0.7646, 0.1539], ["O", 0.5843, 0.9821, 0.0128], ["O", 0.9885, 0.7447, 0.4915], ["O", 0.6339, 0.3769, 0.6303], ["Ga", 0.2851, 0.3152, 0.7106], ["Ga", 0.1455, 0.5142, 0.5644], ["Ga", 0.6088, 0.1021, 0.1162], ["Ga", 0.3132, 0.6469, 0.4439], ["O", 0.711, 0.8475, 0.7234], ["O", 0.9241, 0.7115, 0.267], ["O", 0.3809, 0.3524, 0.3982], ["Ga", 0.688, 0.2199, 0.876], ["O", 0.2777, 0.0888, 0.4531], ["O", 0.2436, 0.8957, 0.8535], ["O", 0.1033, 0.3185, 0.418], ["Zr", 0.3063, 0.4208, 0.0126], ["Ga", 0.0014, 0.6177, 0.7924], ["O", 0.798, 0.659, 0.0666], ["O", 0.2198, 0.6707, 0.5856], ["Ga", 0.2494, 0.7772, 0.7214], ["O", 0.9591, 0.1591, 0.3445], ["Ga", 0.528, 0.8238, 0.7105], ["O", 0.1738, 0.014, 0.2121], ["Ga", 0.7281, 0.6791, 0.7248], ["O", 0.982, 0.4667, 0.8403], ["O", 0.2042, 0.5253, 0.4175], ["Ga", 0.691, 0.6001, 0.1664], ["O", 0.7904, 0.4932, 0.2371], ["O", 0.3972, 0.726, 0.7468], ["O", 0.2221, 0.2351, 0.2527], ["O", 0.1281, 0.7112, 0.8132], ["O", 0.0044, 0.6383, 0.0033], ["O", 0.914, 0.3906, 0.0302], ["Ga", 0.0015, 0.3536, 0.7255], ["O", 0.0783, 0.1153, 0.5627], ["O", 0.2543, 0.7804, 0.3838], ["O", 0.1337, 0.3431, 0.0188], ["O", 0.2756, 0.1483, 0.7178], ["O", 0.9661, 0.1356, 0.0925], ["Ga", 0.1748, 0.4072, 0.2975], ["Zr", 0.9265, 0.7838, 0.1026], ["Ga", 0.8763, 0.0879, 0.2273], ["O", 0.6708, 0.2285, 0.0372], ["Zr", 0.1878, 0.7396, 0.9894], ["O", 0.4108, 0.4003, 0.661], ["O", 0.9872, 0.968, 0.7519], ["O", 0.9182, 0.2879, 0.6026], ["O", 0.7604, 0.0833, 0.8518], ["Ga", 0.1355, 0.8103, 0.5013], ["O", 0.4823, 0.9671, 0.7695], ["Zr", 0.6272, 0.677, 0.4376], ["Ga", 0.915, 0.8539, 0.3856], ["Zr", 0.5527, 0.4116, 0.7824], ["O", 0.935, 0.4902, 0.426], ["O", 0.6421, 0.4969, 0.4348], ["O", 0.5809, 0.3553, 0.2415], ["O", 0.7309, 0.3829, 0.8527], ["Ga", 0.9353, 0.5526, 0.282], ["Ga", 0.5904, 0.3594, 0.0839], ["O", 0.9099, 0.9282, 0.2331], ["Zr", 0.4969, 0.4135, 0.5033], ["Ga", 0.0603, 0.4883, 0.0517], ["O", 0.788, 0.2947, 0.4168], ["Ga", 0.9069, 0.6109, 0.5321], ["O", 0.7175, 0.1055, 0.2346], ["O", 0.2067, 0.896, 0.6208], ["O", 0.8271, 0.8833, 0.0052], ["Zr", 0.9303, 0.0915, 0.6506], ["O", 0.1562, 0.3905, 0.6656], ["O", 0.2986, 0.4372, 0.1928], ["O", 0.1353, 0.1041, 0.9391], ["Ga", 0.2846, 0.1498, 0.883], ["Ga", 0.7071, 0.2544, 0.5543], ["O", 0.2094, 0.5651, 0.0025], ["O", 0.5419, 0.2494, 0.8324], ["Ga", 0.2234, 0.0569, 0.5949], ["O", 0.3661, 0.0758, 0.9851], ["O", 0.9806, 0.2225, 0.8149], ["O", 0.5759, 0.2467, 0.4551], ["O", 0.4376, 0.3175, 0.0692], ["Ga", 0.0031, 0.2506, 0.9738], ["Ga", 0.9459, 0.3098, 0.4422], ["Zr", 0.8215, 0.5079, 0.9476], ["Ga", 0.4686, 0.6611, 0.8799], ["Ga", 0.0945, 0.0398, 0.0835], ["Ga", 0.5935, 0.1225, 0.3501], ["O", 0.747, 0.116, 0.6168], ["O", 0.6505, 0.4995, 0.0399], ["O", 0.7601, 0.6377, 0.5755], ["Zr", 0.7078, 0.9377, 0.5446], ["Ga", 0.7066, 0.3931, 0.3298], ["O", 0.757, 0.8085, 0.4215], ["O", 0.2992, 0.3106, 0.8672], ["Ga", 0.0936, 0.958, 0.8567], ["O", 0.0066, 0.5557, 0.6378], ["O", 0.0592, 0.4821, 0.213], ["O", 0.6044, 0.0015, 0.4394], ["O", 0.4918, 0.1258, 0.2275], ["O", 0.3633, 0.7584, 0.9849], ["Ga", 0.1738, 0.862, 0.2722], ["Zr", 0.7133, 0.9231, 0.8987], ["O", 0.5685, 0.8012, 0.5596], ["O", 0.5679, 0.7951, 0.8868], ["O", 0.4537, 0.5965, 0.4735], ["Zr", 0.1377, 0.1294, 0.3702], ["O", 0.0605, 0.8916, 0.0012], ["O", 0.8461, 0.6469, 0.8205], ["Zr", 0.427, 0.926, 0.924], ["Zr", 0.3905, 0.2827, 0.2409], ["O", 0.434, 0.5064, 0.9083], ["O", 0.6041, 0.6749, 0.2702], ["O", 0.0816, 0.9213, 0.3934], ["O", 0.8827, 0.9676, 0.5212], ["O", 0.6002, 0.5953, 0.7744]]}, "run_times": ["r²SCAN and HSE06 on the channel's crystal in our DFT code (8 atoms): 44 s on 16 vCPUs (Intel Xeon).", "melt, quench and vibrations of the glass with PET-MAD, 6 runs (114 atoms): 2,698 to 2,878 s each on 4 vCPUs (AMD EPYC).", "r²SCAN relaxation of the glass in our DFT code, 6 runs (114 atoms): 90 to 799 s each on 16 vCPUs (AMD EPYC, Intel Xeon).", "levels of the glass in our DFT code, once with HSE06 and twice with dielectric-dependent PBE0, 6 runs (114 atoms): 331 to 737 s each on 16 vCPUs (AMD EPYC, Intel Xeon).", "melt and quench of the insulator on the channel with PET-MAD, 10 runs (247 atoms): 568 to 1,208 s each on 16 vCPUs (AMD EPYC, Intel Xeon).", "r²SCAN relaxation of the stack in our DFT code, 10 runs (247 atoms): 283 to 828 s each on 16 vCPUs (Intel Xeon)."]}